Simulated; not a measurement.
{"formula": "Pt2RhSb", "space_group": "P4/mmm", "property": "surface energy and work function", "of": {"face": "(1 0 1)", "termination": "half a plane of PtSb, with PtRh at 1.43 Å beneath it as cut"}, "method": {"name": "r²SCAN on a slab", "program": "dft", "known_error": "In our r²SCAN tests, work functions were 0.2 eV too low on average and up to 0.7 (37 faces of 16 crystals), and five elements' mean surface energies within 21% of measurement; compounds' are untested."}, "notes": ["The surface stress is rough: in our test on one face of a metal, it went from 0.8 to 1.9 N/m with the mesh and the thickness.", "The cut leaves half of one plane on each side, and a face that ends in a whole plane can have very different values.", "The cut breaks 17.8 Pt–Rh (2.85 Å), 17.8 Pt–Sb (2.85 Å), 8.9 Pt–Pt (2.79 Å) and 8.9 Rh–Sb (2.79 Å) bonds per nm², for the two new faces together.", "The slab is bare and stoichiometric. A learned potential (PET-OMat) chose its cut and starting positions, from which r²SCAN relaxed it, with its middle held. A reconstruction may have been missed, and no other thickness was tried.", "The values leave out spin–orbit coupling."], "caution": "Some of these results are doubtful; see the notes after them.", "values": {"surface_energy_J_per_m2": 1.15, "work_function_eV": 4.61, "tensile_surface_stress_averaged_over_directions_N_per_m": 4.0, "outer_atoms_move_out_from_slab_middle_A": {"Pt": -0.24, "Sb": -0.24}}, "structure": {"cell": {"a": 3.949, "c": 4.118}, "sites": [["Pt", "2e", 0, 0.5, 0.5], ["Rh", "1a", 0, 0, 0], ["Sb", "1c", 0.5, 0.5, 0]], "relaxed_in": "r²SCAN", "starting_structure": "a calculated one from the Alexandria database", "slab": {"atoms": 40, "thickness_A": 14.3, "surface_cell": {"a": 5.71, "b": 7.9, "gamma": 90.0}}}, "ground_state": {"method": "r²SCAN", "program": "dft", "energy_above_hull_meV_per_atom": 63, "magnetic_order": "none"}, "notes_on_the_results": {"notes": ["Relaxing moves Sb atoms by up to 2.2 Å, so the values are of a face that has rearranged, and may no longer end as it was cut.", "Another cut of this face gives 1.26 J/m², as the mean of its two sides."]}, "run_times": {"this_property": ["The learned potential PET-OMat, first guess at the structure, which DFT may not use (4 atoms): 10 s on 4 vCPUs (AMD EPYC).", "The learned potential PET-OMat, screening and relaxations of candidate slabs, 3 runs (at most 112 atoms): from 42 s (1 face) to 2.9 min (13 faces) on 16 vCPUs (AMD EPYC), summing to 4.4 min.", "r²SCAN relaxation in a fixed cell, 5 runs (cell with vacuum): from 29 s (16 atoms, 100 k-points, 5 steps) to 1.8 min (40 atoms, 35 k-points, 6 steps) on 16 vCPUs (Intel Xeon), summing to 5.4 min.", "r²SCAN single point, 5 runs: from 27 s (8 atoms, 1,610 k-points) to 1.8 min (40 atoms, 70 k-points, cell with vacuum) on 16 vCPUs (Intel Xeon), summing to 6.2 min.", "r²SCAN single point, 5 runs: from 21 s (4 atoms, 3,136 k-points) to 90 s (16 atoms, 196 k-points, cell with vacuum) on 4 vCPUs (Intel Xeon), summing to 5.0 min.", "Together these used 4.6 vCPU-hours.", "These runs were for 5 cuts of its faces together."]}}